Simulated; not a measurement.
{"title": "Selective deposition: the packing of a layer of SiPh(OMe)₃ [trimethoxy(phenyl)silane] on bare Mo(110)", "series": [{"series": "Selective deposition: a layer of SiPh(OMe)₃ [trimethoxy(phenyl)silane] on each surface", "what_changes": "the surface"}, {"series": "Selective deposition: a layer of each inhibitor on bare Mo(110)", "what_changes": "the inhibitor"}], "layer": "a layer of SiC₉H₁₃O₃ from SiPh(OMe)₃, held by C–Mo and O–Mo bonds", "equation": "SiPh(OMe)₃ → SiC₉H₁₃O₃* + ½ H₂", "notation": "A star marks what is bound to the surface.", "method": {"slab": "The slab was cut from the bulk crystal, with 4 atomic layers. The lowest 2 are held at the bulk's places. Its pattern was then repeated in a wider cell. For this record DFT relaxed all but the 44 held atoms of the slab's 88 (Mo₈₈), in a periodic cell of 12.96 by 13.34 Å at 117° (1.54 nm²) that is 27.5 Å high.", "dft": "Plane-wave PAW DFT, with a cutoff of 540 eV (around which the plane waves fade out), a 2×2 mesh of k-points shifted from Γ by 0.5 and 0.5 of a step, Gaussian smearing of 0.2 eV and a dipole correction. Each gas is one molecule in a box, at the same cutoff. Structures were converged on r²SCAN+rVV10's own forces, nearly always to 0.04 eV/Å, and to 0.1 unless a doubt says otherwise, by our optimiser, in which a learned potential only chooses the next point. Each energy is then a single point with a search for lower electronic states, magnetic ones included. The values in optB88-vdW, rev-vdW-DF2 and RPBE are such single points on r²SCAN+rVV10's structures, and not those methods' own minima or saddles. RPBE has no dispersion term, so can put a state that dispersion binds, as it does a large adsorbed molecule, far too high.", "form": "Its form is the product of a first reaction on the clean face: scission of one of its C–H bonds. Our rule on r²SCAN+rVV10's rates picked it as the likeliest to last, of the forms that were calculated. The hydrogen that it leaves on the face is taken to go as H₂, with no barrier calculated. The fragment may well go on to lose more, which this layer leaves out.", "search": "Molecules were added one at a time, from 309 starts in all, which the potential PET-MAD (PET-MAD-S 1.6, learned from r²SCAN without spin), with D3(BJ) added, relaxed and ranked. The molecules could change their sites, and evenly spaced starts were tried too. The best were also annealed from 450 K with a second learned potential. At each listed coverage DFT took a few steps from the best few of each search, and relaxed the lowest. A lower packing may exist."}, "known_errors": ["This method's transition states missed our check against measurements: r²SCAN+rVV10 put 18 of 19, mostly of small molecules on silicon and metals, lower against the gas than experiments do, and was off by 0.38 eV on average (76% of their mean size, or 3.7 decades in a rate at 250 °C), and rev-vdW-DF2 by 0.30 eV (59%). A second check judged r²SCAN+rVV10's mean errors by pass marks that we fixed beforehand. Its measurements are mostly of small molecules, and its desorptions mostly of weakly bound ones, near 200 K. The 55 free-energy barriers to desorption from metals were 22% off, mostly too high, which passes, but is no better than guessing one value for all (rev-vdW-DF2 was 30% off, mostly too low, and misses). Without Au and Ag r²SCAN+rVV10's error is 32%, which would miss. The 31 on bare oxides and graphite were 18% off, which passes (rev-vdW-DF2 was 29% off, and misses). The 20 prefactors of desorption were 1.5 decades off, mostly too high, which only just passes, but is no better than guessing one value for all. The 16 free-energy barriers to a first reaction on metals were 26% off, mostly too low, which misses (rev-vdW-DF2 was 26% off, mostly too low, and misses). The 14 free-energy barriers to a layer's decomposition on metals were 51% off, mostly too high, which misses, and is no better than guessing one value for all (rev-vdW-DF2 was 50% off, and misses). The worst was four times too high, in a perfect layer that left its fragments no free site, and 3 more layers gave no value. The 10 chances that a precursor reacts at a collision were 4.2 decades off, too high in 8, which misses, and is no better than guessing one value for all (rev-vdW-DF2 was 4.0 decades off, too high in 8, and misses). About half of those references are our estimates from the dose that saturates a face, whereas the calculation is for its best site. The 12 chances that H₂ or CH₄ reacts at a collision with a metal were 1.6 decades off, too high in 12, which passes (rev-vdW-DF2 was 1.0 decades off, too high in 10, and passes). The 43 full layers' densities were 27% off, which misses. On metals the outcome was right for 42 of 43 molecules that react on heating, and 18 of 27 that leave whole, which misses. Another 5 of its slowest cases hadn't ended. No rate was checked for a precursor of Mo, Ru or Hf, on a native oxide, or for any precursor on a layer.", "Of 30 random early layers that were searched again, twice as hard and from another seed, 28 (nine on conductors) were compared in r²SCAN+rVV10, as the other two had since been given another form. The full layer's count changed in 10 (36%), by one molecule in seven and by two in three, so its density is rough. At the same coverage the mean energy of adding moved by 0.05 eV on average (4% of its mean size), either way. The first molecule's moved by over 0.1 eV in five, and by 0.69 eV (32%) at most.", "Every molecule takes one form, that of the first on the clean face, and counts only if it lies about as close to the face as that. Later reactions, such as further bonds to the face or cross-links, are left out, as are the barriers to adding each molecule. The cell holds a whole number of molecules, so the density comes in steps of 0.65 per nm². A real layer has disorder and gaps that so small a cell can't show.", "Energies are electronic ones, extrapolated to no smearing, with no zero-point, thermal or entropy terms and no spin–orbit coupling. They hold for this slab and coverage, and the slab's size wasn't varied for this case.", "These are calculated steps on ideal slabs, and no forecast of whether or where a film grows, even where the methods agree. A rule that we built on such steps called 22 of 50 published cases of selective deposition rightly (44%), where always saying “no selectivity” gets 25."], "coverages": {"about": "An energy of adding is the equation's, for each molecule that was added since the row before, and is negative where that is favourable. Heights are those of each molecule's top atom above the clean face's four highest heavy atoms. The hidden share and the widest opening (a circle's diameter) are of the molecules' van der Waals spheres, seen from straight above. The spacing is the mean distance to the nearest molecule's foot. Charges are Bader's, for each molecule's largest fragment. All but the energies are r²SCAN+rVV10's.", "in_order": [{"molecules": 0, "per_nm2": 0.0, "dipole_e_Å": 0.1, "work_function_eV": 4.76}, {"molecules": 1, "per_nm2": 0.7, "energy_of_adding_eV": {"r²SCAN+rVV10": -4.38, "rev-vdW-DF2": -3.94, "optB88-vdW": -3.69, "RPBE": -1.01}, "bonds_to_the_face": {"C–Mo": {"for_each_molecule": 12.0, "mean_Å": 2.44}, "O–Mo": {"for_each_molecule": 2.0, "mean_Å": 2.23}}, "heights_Å": [6.3], "spacing_Å": 13.0, "hidden_share": 0.41, "widest_opening_Å": 6.2, "charge_e": -1.8, "dipole_e_Å": 1.12, "work_function_eV": 3.56}, {"molecules": 2, "per_nm2": 1.3, "is": "the full layer", "bonds_to_the_face": {"Si–Mo": {"for_each_molecule": 1.0, "mean_Å": 3.16}, "C–Mo": {"for_each_molecule": 13.0, "mean_Å": 2.44}, "O–Mo": {"for_each_molecule": 2.0, "mean_Å": 2.3}}, "heights_Å": [6.3, 6.3], "spacing_Å": 5.8, "hidden_share": 0.79, "widest_opening_Å": 3.1, "charge_e": -1.91, "dipole_e_Å": 1.59, "work_function_eV": 2.98}, {"molecules": 3, "per_nm2": 2.0, "is": "one more than the full layer", "bonds_to_the_face": {"Si–Mo": {"for_each_molecule": 0.7, "mean_Å": 3.15}, "C–Mo": {"for_each_molecule": 9.0, "mean_Å": 2.42}, "O–Mo": {"for_each_molecule": 1.7, "mean_Å": 2.34}}, "heights_Å": [6.3, 6.3, 6.6], "spacing_Å": 6.2, "hidden_share": 0.99, "widest_opening_Å": 0.7, "charge_e": -1.51, "dipole_e_Å": 1.9, "work_function_eV": 2.61}]}, "full_layer": {"criterion": "By our own criterion the layer is full once further molecules would each gain over 2.0 eV less than the first, on average. That is, roughly and within bounds of our own, how much more weakly a molecule could bind and still be taken up and stay at 200 °C.", "molecules": 2, "per_nm2": 1.3, "count_by_each_method_among_the_listed_coverages": {"r²SCAN+rVV10": 2, "rev-vdW-DF2": 2, "optB88-vdW": 2, "RPBE": 2}}, "values": [{"quantity": "the energy of adding the first molecule", "eV": {"r²SCAN+rVV10": -4.38, "rev-vdW-DF2": -3.94, "optB88-vdW": -3.69, "RPBE": -1.01}, "agreement": "The slab's 3 methods with dispersion agree on the sign, and span 0.69 eV, or 16% of r²SCAN+rVV10's value. RPBE, without dispersion, has the same sign as r²SCAN+rVV10."}, {"quantity": "the mean energy of adding a molecule, up to the full layer", "eV": {"r²SCAN+rVV10": -4.2, "rev-vdW-DF2": -3.73, "optB88-vdW": -3.48, "RPBE": -0.58}, "agreement": "The slab's 3 methods with dispersion agree on the sign, and span 0.72 eV, or 17% of r²SCAN+rVV10's value. RPBE, without dispersion, has the same sign as r²SCAN+rVV10."}], "notes": ["On a 3×3 mesh of k-points, r²SCAN+rVV10 moves the first molecule's energy by -0.02 eV (0%).", "On a 3×3 mesh of k-points, r²SCAN+rVV10 moves the full layer's mean energy by +0.01 eV (0%)."], "structure": {"about": "The full layer as r²SCAN+rVV10 relaxed it, in Å, without the hydrogens on carbon. The vacuum lies along +z.", "cell_in_the_plane": [[12.96, 0.0], [-6.1, 11.86]], "molecules": ["Si 4.96 5.40 15.46; C 5.74 8.04 14.72; C 6.70 9.10 14.84; C 8.10 8.76 14.63; C 8.56 7.40 14.85; C 7.58 6.35 14.79; C 6.14 6.63 14.87; C 4.50 6.42 17.87; O 4.81 5.27 17.09; C 2.46 4.84 14.41; O 3.43 5.83 14.91; C 5.20 2.70 15.85; O 5.40 3.87 15.02", "Si 2.67 11.85 15.46; C 1.88 9.22 14.72; C 0.92 8.16 14.84; C -0.48 8.49 14.63; C -0.93 9.86 14.85; C 0.05 10.91 14.79; C 1.48 10.63 14.87; C 3.14 10.84 17.87; O 2.82 11.98 17.09; C 5.17 12.41 14.41; O 4.19 11.43 14.91; C 2.42 14.55 15.85; O 2.22 13.38 15.02"], "atoms_of_the_face_that_they_are_bonded_to": "Mo 6.09 6.44 12.70; Mo 4.23 11.34 12.66; Mo 3.40 5.91 12.66; Mo 8.02 1.64 12.69; Mo 1.54 10.81 12.70; Mo 1.13 8.09 12.66; Mo 0.75 5.33 12.61; Mo 5.71 3.75 12.69; Mo -1.14 10.23 12.68; Mo -1.53 7.49 12.59; Mo 2.99 3.21 12.60; Mo -3.81 9.77 12.59; Mo 8.77 7.02 12.68; Mo 0.01 0.07 12.61; Mo 6.49 9.16 12.66; Mo 10.74 2.18 12.60"}, "run_times": ["search for a layer's packing with the learned potential PET-MAD and D3(BJ), 4 runs (114 to 192 atoms): 365 to 1,167 s each on 32 vCPUs (AMD EPYC).", "r²SCAN+rVV10 relaxation, with the learned potential PET-MAD choosing the steps, 3 runs (88 to 114 atoms): 124 to 322 s each on 16 vCPUs (AMD EPYC).", "r²SCAN+rVV10 single point, with a search for lower electronic states, 6 runs (88 to 166 atoms): 1,049 to 2,445 s each on 16 vCPUs (AMD EPYC, Intel Xeon).", "anneals by molecular dynamics, and relaxations with a learned potential, and not DFT, 3 runs (114 to 166 atoms): 153 to 271 s each on one shared H100.", "r²SCAN+rVV10 start of a relaxation, with the learned potential PET-MAD choosing the steps, 14 runs (114 to 166 atoms): 163 to 1,166 s each on 16 vCPUs (AMD EPYC, Intel Xeon).", "r²SCAN+rVV10 relaxation of a molecule in the DFT code, with the learned potential PET-MAD choosing the steps (27 atoms): 47 s on 16 vCPUs (AMD EPYC).", "r²SCAN+rVV10 single point of a molecule in the DFT code, with a search for lower electronic states (27 atoms): 59 s on 16 vCPUs (Intel Xeon).", "r²SCAN+rVV10 relaxation of a molecule in the DFT code, with the learned potential PET-MAD choosing the steps (2 atoms): 11 s on 8 vCPUs (AMD EPYC).", "r²SCAN+rVV10 single point of a molecule in the DFT code, with a search for lower electronic states (2 atoms): 20 s on 8 vCPUs (AMD EPYC).", "search for a layer's weakest molecule with the learned potential PET-MAD and D3(BJ) (140 atoms): 35 s on 16 vCPUs (AMD EPYC).", "rev-vdW-DF2 single point, with a search for lower electronic states, 5 runs (88 to 166 atoms): 474 to 2,131 s each on 16 vCPUs (AMD EPYC, Intel Xeon).", "optB88-vdW single point, with a search for lower electronic states, 5 runs (88 to 166 atoms): 441 to 871 s each on 16 vCPUs (AMD EPYC, Intel Xeon).", "RPBE single point, with a search for lower electronic states, 5 runs (88 to 166 atoms): 526 to 1,587 s each on 16 vCPUs (AMD EPYC, Intel Xeon).", "rev-vdW-DF2 single point of a molecule in the DFT code, with a search for lower electronic states (27 atoms): 32 s on 16 vCPUs (Intel Xeon).", "optB88-vdW single point of a molecule in the DFT code, with a search for lower electronic states (27 atoms): 37 s on 16 vCPUs (AMD EPYC).", "RPBE single point of a molecule in the DFT code, with a search for lower electronic states (27 atoms): 37 s on 16 vCPUs (Intel Xeon).", "rev-vdW-DF2 single point of a molecule in the DFT code, with a search for lower electronic states (2 atoms): 18 s on 8 vCPUs (AMD EPYC).", "optB88-vdW single point of a molecule in the DFT code, with a search for lower electronic states (2 atoms): 16 s on 8 vCPUs (AMD EPYC).", "RPBE single point of a molecule in the DFT code, with a search for lower electronic states (2 atoms): 9 s on 8 vCPUs (AMD EPYC).", "r²SCAN+rVV10 single point, with a search for lower electronic states, 3 runs (88 to 140 atoms): 905 to 1,250 s each on 32 vCPUs (AMD EPYC, Intel Xeon)."]}